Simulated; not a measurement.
{"formula": "Ni2HfSn", "space_group": "Fm-3m", "property": "sound speeds, the Debye temperature, and rough estimates of the thermal conductivity", "method": {"name": "Christoffel's equation for sound, starting from the crystal as relaxed in r²SCAN+D3", "program": "dft", "run_in": "r²SCAN+D3", "by_quantity": ["Debye temperature, longitudinal speed of sound, transverse speed of sound: r²SCAN+D3, from the elastic constants"], "in_general": "The elastic constants, from strained cells in the ground state's own method, give the speeds and the Debye temperature. Cahill's model gives the conductivity of a glass, and Slack's formula a rough one for the crystal, with no scattering calculated and the anharmonicity guessed from Poisson's ratio. In our test on 51 measured crystals, with r²SCAN's elastic constants, Slack's was typically off by a factor of 2.6, either way. The ground state's own program gives the stresses. Our own scripts fit the elastic constants to them, and apply the published formulas."}, "values": {"longitudinal_sound_speed_of_a_polycrystal_in_km/s": 4.69, "shear_sound_speed_of_a_polycrystal_in_km/s": 2.27, "Debye_mean_of_the_sound_speeds_in_km/s": 2.51, "highest_sound_speed_in_any_direction_in_km/s": 5.05, "lowest_sound_speed_in_any_direction_in_km/s": 1.68, "acoustic_impedance_of_a_polycrystal_in_MRayl": 54.3, "Debye_temperature_from_the_elastic_constants_in_K": 304, "least_lattice_thermal_conductivity_at_300_K_by_Cahill's_model_in_W/(m_K)": 0.78, "lattice_thermal_conductivity_at_300_K_by_Slack's_formula_in_W/(m_K)": null}, "structure": {"cell": {"a": 6.197}, "sites": [["Ni", "8c", 0.25, 0.25, 0.25], ["Hf", "4a", 0, 0, 0], ["Sn", "4b", 0.5, 0.5, 0.5]], "relaxed_in": "r²SCAN+D3", "starting_structure": "a measured one from the Crystallography Open Database"}, "notes_on_the_results": {"notes": ["Sound, from the elastic constants by the DFT code's r²SCAN+D3: in a polycrystal 4.69 km/s lengthwise and 2.27 in shear, from a bulk modulus of 175 GPa, a shear modulus of 59.7 GPa and a density of 11.57 g/cm³. Its acoustic impedance is 54.3 MRayl.", "The three waves' speeds in km/s are 4.35, 2.78 and 2.78 along a. Over all directions they range from 1.68 to 5.05.", "Debye temperature: 304 K, from a mean speed of 2.51 km/s, which is over the single crystal's directions and weights the slowest waves most.", "Cahill's model gives 0.78 W/(m K) at 300 K for the conductivity that its lattice would have as a glass, which is roughly the least that it could have.", "In r²SCAN+D3 it is a metal, whose electrons carry and scatter heat, so Slack's estimate is left out."]}, "run_times": {"this_calculation": ["r²SCAN+D3 relaxation in a fixed cell for the elastic constants, 2 runs (4 atoms, 17×17×17 k-mesh, 3 steps): 34 to 37 s each on 16 vCPUs (AMD EPYC)."]}}